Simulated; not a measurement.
{"formula": "Pd3PtIn2Te6", "space_group": "P-3m1", "property": "optical response and colour of a metal", "method": {"name": "r²SCAN+rVV10", "program": "dft", "known_error": "In our tests on 21 metals, its reflectance near 633 nm missed the measured one by 4 percentage points in the median, but by 19 to 28 in copper, TiN and AuAl₂, and in an earlier test by 38 in VN."}, "notes": ["The spectrum is that of independent particles, without local fields or spin–orbit coupling. The free electrons' damping isn't calculated, but taken as 0.1 eV. The transitions between bands are smeared by 0.1 eV, and their lifetimes, which would smooth peaks and dips, are left out.", "A reflectance is a flat surface's at normal incidence, and the colour is that of its mirror reflection in daylight. They and ε are means over polarisations. The film is free-standing and has that mean ε, and the sunlight is AM1.5G. The sphere is far smaller than the wavelength, and a value for a range is a mean over photon energy.", "The lowest plasmon is taken as the first energy at which ε₁ rises through zero with an ε₂ under 2, or under 5 if that zero is sharp. The strongest peak of energy loss can lie far higher. Over 8 eV ε₁ often grazes zero, so the plasmon can be many eV wide, and another zero could have counted. Its energy hasn't been tested against measurement."], "structure": {"cell": {"a": 7.987, "c": 5.372}, "sites": [["Pd", "3e", 0.5, 0, 0], ["Pt", "1a", 0, 0, 0], ["In", "2d", "1/3", "2/3", 0.2999], ["Te", "6i", 0.1697, 0.8303, 0.7478]], "relaxed_in": "r²SCAN+rVV10", "starting_structure": "a calculated one from the Open Quantum Materials Database"}, "values": {"unscreened_plasma_energy_of_free_electrons_eV": 3.32, "least_unscreened_plasma_energy_over_polarisations_eV": 2.99, "polarisation_of_plasmon_and_onset": "across c", "lowest_plasmon_eV": 16.37, "interband_onset_eV": null, "reflectance_percent": {"450 nm": 58, "550 nm": 63, "633 nm": 63, "650 nm": 63}, "permittivity_at_633_nm": {"ε1": -8.3, "ε2": 25}, "interband_ε2": {"0.5 eV": 42, "0.75 eV": 37, "1 eV": 52, "1.25 eV": 49, "1.5 eV": 40, "2 eV": 23, "3 eV": 11, "5 eV": 5.1}, "plasmonic_quality_−ε1/ε2_at_633_nm": 0.34, "colour_CIELAB": {"L*": 83, "a*": -1, "b*": 3, "C*": 4}, "sunlight_absorbed_by_an_opaque_piece_percent": 37, "daylight_through_a_10_nm_film_percent": 20, "width_of_hyperbolic_range_eV": 0.0, "absorption_of_a_small_sphere_in_water_um2_per_um3": {"400 to 700 nm": 16, "700 to 1350 nm": 3.5}, "mean_interband_ε2_from_800_to_2500_nm": 45}, "ground_state": {"method": "r²SCAN+rVV10", "program": "dft", "energy_above_hull_meV_per_atom": 17, "magnetic_order": "none"}, "notes_on_the_results": {"notes": ["The free electrons' plasma energy is 3.32 eV (3.5 across c and 3.0 along c). The plasmon is given for light polarised across c, where the crystal conducts best. That polarisation's ε₁ first rises through zero at 0.45 eV, but with an ε₂ of 50 that is too damped to count as a plasmon. The lowest zero that is sharp, or has little loss, is the plasmon at 16.37 eV.", "Up to 8 eV, the mean ε₂ of the transitions between bands has a local peak of 51 at 1.1 eV. For light polarised across c, the ε₂ of the transitions between bands is already over 1 at 0.3 eV, the lowest energy that is looked at, so no onset is given. A clear window, in which it stays under 1 just above the plasmon, is looked for only where the plasmon lies under 5 eV.", "At 633 nm, by axis, ε is −12 + 26i across c and −0.47 + 21i along c. Depending on the polarisation, it reflects 68% across c and 55% along c, a contrast of 13 points.", "The absorption of a small sphere of it in water has no strong, clear peak between 0.5 and 5 eV, but rises to 99 μm² per μm³ by 5 eV. The sphere's plasmon needs ε₁ near −3.5 and a small ε₂.", "From 1.20 eV to 1.38 eV, ε₁ is negative for one polarisation and positive for another, and that is the widest of several such stretches. But to count as hyperbolic it has to be larger in size than ε₂ in both, and no such range is 0.05 eV wide. Within that stretch it comes nearest at 1.32 eV, where ε is 5.7 + 55i across c and −4.1 + 39i along c."]}, "run_times": {"this_property": ["r²SCAN+rVV10 single point with independent-particle optics (12 atoms, 243 k-points, 201 bands, k·p interpolation between the k-points): 2.3 min on 4 vCPUs (AMD EPYC)."]}}